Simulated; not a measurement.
{"formula": "Sn3TeSeS", "space_group": "P2_1/m", "property": "relaxed structure and formation energy", "method": {"name": "r²SCAN+rVV10", "program": "our DFT code", "known_error": "On layered crystals in our tests, it missed measured formation enthalpies by 0.08 eV per atom and volumes by 1.9% on average. Its competing phases and elements may have used one too. Put on one zero, their energies agreed within 0.13 meV per atom in nine of ten, but about one magnetic run in fifty ended in another state."}, "notes": ["DFT took every step of the relaxation. No distortion of lower symmetry was looked for, except any that an order of spins or orbitals brings, so the crystal may be unstable against one.", "The values with spin–orbit coupling rest on a further run, with no atom moved. All the others leave it out. In our tests on six compounds, our DFT code and VASP differed by 0.01 eV per atom on average in the coupling's effect on the formation energy.", "The hull is built from a list of measured and predicted phases of these elements, in the same method. Most of those were relaxed by a learned potential and then loosely by DFT, which in a few left the potential's cell as it was.", "A label such as Sn1 counts that element's sites, in the structure's order.", "Our list of phases has no other structure of this formula, so none was compared."], "caution": "Some of these results are doubtful; see the notes after them.", "values": {"formation_energy_eV_per_atom": -0.386, "energy_above_hull_meV_per_atom": 41, "cohesive_energy_eV_per_atom": 3.5, "band_gap_eV": 0.37, "gap_is_direct": false, "least_direct_gap_eV": 0.84, "density_g_per_cm3": 5.8, "volume_Å3_per_atom": 28.37, "magnetic_order": "none", "formation_energy_with_spin_orbit_eV_per_atom": -0.375, "band_gap_with_spin_orbit_eV": 0.34, "least_direct_gap_with_spin_orbit_eV": 0.79, "dimensions_of_bonding": 2, "is_polar": false, "nearest_neighbours_Å": {"Sn–S": 2.62, "Sn–Se": 2.74, "Sn–Te": 2.96}, "neighbours": {"Sn1": "3 Se (1 at 2.74 and 2 at 3.46 Å) and 2 Te at 2.96 Å [SnSeTe₂ trigonal pyramid]", "Sn2": "3 S (1 at 2.62 and 2 at 2.73 Å) and 2 Te at 3.38 Å", "Sn3": "1 S at 2.63 Å, 2 Se at 2.79 Å, 2 Sn at 3.44 Å and 3 Te (1 at 3.55 and 2 at 3.61 Å)", "Te": "7 Sn (2 at 2.96 and 5 at 3.38 to 3.61 Å, the nearest two 90° apart)", "Se": "5 Sn (1 at 2.74, 2 at 2.79 and 2 at 3.46 Å)", "S": "4 Sn (1 at 2.62, 1 at 2.63 and 2 at 2.73 Å)"}, "lowest_mixture_of_other_formulas": [{"formula": "SnS", "space_group": "Pnma", "share_of_atoms": 0.333, "formation_energy_eV_per_atom": -0.522, "structure_is_from": "the Materials Project"}, {"formula": "SnSe", "space_group": "Pnma", "share_of_atoms": 0.333, "formation_energy_eV_per_atom": -0.478, "structure_is_from": "the Materials Project"}, {"formula": "SnTe", "space_group": "Fm-3m", "share_of_atoms": 0.333, "formation_energy_eV_per_atom": -0.283, "structure_is_from": "the Materials Project"}], "energy_above_that_mixture_meV_per_atom": 41}, "structure": {"cell": {"a": 8.571, "b": 4.185, "c": 9.903, "beta": 106.61}, "sites": [["Sn", "2e", 0.0357, 0.25, 0.2821], ["Sn", "2e", 0.2833, 0.25, 0.9641], ["Sn", "2e", 0.5888, 0.25, 0.4051], ["Te", "2e", 0.7488, 0.25, 0.7776], ["Se", "2e", 0.1882, 0.25, 0.5662], ["S", "2e", 0.5789, 0.25, 0.137]], "relaxed_in": "r²SCAN+rVV10", "before_relaxation": {"source": "a calculated one from the Alexandria database", "space_group": "P2_1/m", "cell": {"a": 8.424, "b": 4.275, "c": 10.15, "beta": 104.47}, "sites": [["Sn", "2e", 0.0338, 0.25, 0.3022], ["Sn", "2e", 0.2847, 0.25, 0.987], ["Sn", "2e", 0.5773, 0.25, 0.3912], ["Te", "2e", 0.7371, 0.25, 0.7626], ["Se", "2e", 0.1884, 0.25, 0.5767], ["S", "2e", 0.5902, 0.25, 0.1325]]}}, "notes_on_the_results": {"notes": ["With a gap as narrow as this crystal's, r²SCAN+rVV10 can put the wrong valley lowest, as it does in Ge.", "Through its 2 Te and 3 Se, Sn1 shares edges with 9 Sn, and corners with 6 Sn (Sn–Te/Se–Sn 140 to 149°). Through its 2 Te and 3 S, Sn2 shares a face with 1 Sn, edges with 5 Sn, and corners with 8 Sn (Sn–S/Te–Sn 119 to 141°). Through its 3 Te, 2 Se and 1 S, Sn3 shares a face with 1 Sn, edges with 8 Sn, and corners with 10 Sn (Sn–S/Se/Te–Sn 119 to 149°).", "The strongest bonds, judged by their lengths, form layers, and the shortest contact between those is Sn–Se at 3.46 Å.", "Started from a learned potential's guess instead, DFT relaxes the crystal into another form, which isn't clearly lower.", "The formation energy is relative to grey Sn, trigonal Te, trigonal Se and orthorhombic S₈.", "No moments survive from a start with parallel spins.", "The band gap is indirect, from Γ to a point near k = (0, 0.33, 0). The least direct gap lies at Γ. Here k is in the reciprocal axes of the conventional cell.", "In r²SCAN+rVV10, a gap as narrow as this crystal's is often half the real one, or less."]}, "run_times": {"relaxation_and_ground_state": ["The learned potential PET-MAD, first guess at the structure, which DFT may not use (12 atoms): 22 s on 4 vCPUs (AMD EPYC).", "Our DFT code, r²SCAN+rVV10 single point, 5 runs (12 atoms): from 11 s (36 k-points, light settings) to 26 s (24 k-points, spin-polarised) on 4 vCPUs (AMD EPYC), summing to 91 s.", "Our DFT code, r²SCAN+rVV10 relaxation, 6 runs (12 atoms): from 11 s (30 k-points, 6 steps) to 35 s (60 k-points, 11 steps) on 16 vCPUs (AMD EPYC), summing to 2.3 min.", "Our DFT code, r²SCAN+rVV10 single point with band energies, 2 runs (12 atoms, 72 k-points): 11 s (bands at 24 k-points) and 20 s (bands at 137 k-points) on 16 vCPUs (AMD EPYC).", "Our DFT code, r²SCAN+rVV10 single point with band energies (12 atoms, 72 k-points, bands at 8 k-points): 16 s on 4 vCPUs (AMD EPYC).", "Our DFT code, r²SCAN+rVV10+SOC single point with band energies (12 atoms, 36 k-points, bands at 13 k-points): 16 s on 16 vCPUs (AMD EPYC).", "Together these used 58 vCPU-minutes."]}}